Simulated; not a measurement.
{"formula": "PrCoAl4", "space_group": "Pmma", "property": "electric field gradients and quadrupole couplings", "method": {"name": "r²SCAN", "program": "our DFT code", "known_error": "In our tests on 74 crystals, 83 quadrupole couplings of various elements lay typically 10% from the measured ones, and within 25% four times in five, though small ones can be far off."}, "notes": ["The gradients are for atoms at rest. Vzz is the tensor's principal value of largest size. A coupling is the size of eQVzz/h, for the isotope's tabulated quadrupole moment Q (Stone, IAEA, INDC(NDS)-0833, 2021). A site's number counts its element's sites in the structure's order.", "In our tests on five metals of lanthanides with 4f in the core, each relaxed in both codes, our DFT code's and VASP's gradients at atoms other than the lanthanide and Pt differed by up to a quarter, and small ones and their asymmetries by more.", "Any hyperfine field from the 4f moments of Pr is left out.", "The remaining notes are on the crystal's structure and ground state.", "Pr is calculated as trivalent, with its 4f electrons held in the core, so their moment and levels are left out. Its PAW file is pslibrary's, regenerated with an added f projector that was set by agreement with VASP.", "r²SCAN puts the magnetic metals Cr, Fe and Co too low in energy beside many of their compounds, so one that has been made can seem unstable, most of all where that element is among its competing phases."], "caution": "Some of these results are doubtful; see the notes after them.", "values": {"sites": {"Pr": {"Vzz_1e21_V_per_m2": null}, "Co": {"Vzz_1e21_V_per_m2": -1.87, "asymmetry": 0.19, "isotope": "59Co", "quadrupole_coupling_size_MHz": 19.0, "highest_NQR_line_MHz": 4.05}, "Al1": {"Vzz_1e21_V_per_m2": -4.88, "asymmetry": 0.01, "Vzz_axis": "towards a neighbouring Co", "isotope": "27Al", "quadrupole_coupling_size_MHz": 17.3, "highest_NQR_line_MHz": 5.19}, "Al2": {"Vzz_1e21_V_per_m2": 1.96, "asymmetry": 0.38, "Vzz_axis": "along a", "isotope": "27Al", "quadrupole_coupling_size_MHz": 6.95, "highest_NQR_line_MHz": 2.03}, "Al3": {"Vzz_1e21_V_per_m2": 1.59, "asymmetry": 0.74, "Vzz_axis": "at 84° to its shortest bond (to Co)", "isotope": "27Al", "quadrupole_coupling_size_MHz": 5.63, "highest_NQR_line_MHz": 1.56}}}, "structure": {"cell": {"a": 7.661, "b": 4.02, "c": 6.911}, "sites": [["Pr", "2e", 0.25, 0, 0.3855], ["Co", "2e", 0.25, 0, 0.8194], ["Al", "2a", 0, 0, 0], ["Al", "2f", 0.25, 0.5, 0.0414], ["Al", "4j", 0.0718, 0.5, 0.7053]], "relaxed_in": "r²SCAN", "starting_structure": "a calculated one from the Materials Project"}, "ground_state": {"method": "r²SCAN", "program": "our DFT code", "energy_above_hull_meV_per_atom": 3, "magnetic_order_without_4f_moments": "none"}, "notes_on_the_results": {"notes": ["In 10²¹ V/m², Vzz comes out as +7.34 (asymmetry 0.41) at Pr. That isn't given as a value, since the 4f electrons are frozen as a round shell, which leaves out their own gradient.", "By Löwdin's projections, Al1's p orbital along the axis of Vzz holds 0.84 electrons, and the two across it 0.66 each on average; Al2's p orbital along the axis of Vzz holds 0.68 electrons, and the two across it 0.78 each on average; Al3's p orbital along the axis of Vzz holds 0.70 electrons, and the two across it 0.79 each on average. These counts move charge from anions to cations, so they compare only between sites with like neighbours, and to about 0.03 electron. In our tests an imbalance of under 0.2 electron followed the gradient poorly.", "At Co, a coarser mesh of k-points may change the gradient by up to a quarter, or by 0.04 × 10²¹ V/m² where it is small.", "The remaining notes are on the crystal's structure and ground state.", "Learned potentials relaxed some other structures of this formula and put them higher, and DFT didn't calculate them, so one may still be lower."]}, "run_times": {"this_property": ["Our DFT code, r²SCAN single point with electric field gradients, 2 runs (12 atoms): 10 s (450 k-points) and 16 s (896 k-points) on 16 vCPUs (AMD EPYC).", "Our DFT code, r²SCAN single point (12 atoms, 450 k-points): 10 s on 16 vCPUs (AMD EPYC).", "Together these used 9.6 vCPU-minutes."]}}